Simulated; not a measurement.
{"formula": "KGaH3BP2O10", "space_group": "C2/c", "property": "elastic stiffness", "method": {"name": "r²SCAN, from the stresses under strains of about 1% with the atoms relaxed, at 0 K", "program": "dft", "known_error": "In our tests of r²SCAN on semiconductors and insulators without moments, the bulk modulus was typically 6% from the measured one (167 crystals), and the shear modulus 4%, mostly too high (57)."}, "notes": ["The constants are the independent ones, in Voigt's notation, with x along a and y in the plane of a and b.", "The first three moduli are a polycrystal's, as Hill's means of Reuss's and Voigt's bounds, and they give the sound speeds and the Debye temperature. The hydrostatic bulk modulus is a single crystal's, in the limit of zero pressure. The minimum conductivity is Cahill's estimate of what vibrations alone would carry in the same solid fully disordered, at high temperature, and isn't the crystal's.", "An elastically stable crystal can still have unstable vibrations.", "The remaining notes are on the crystal's structure and ground state.", "The gap in r²SCAN is typically 20 to 30% too narrow, by our tests."], "values": {"bulk_modulus_GPa": 68.0, "shear_modulus_GPa": 44.1, "young_modulus_GPa": 109, "poisson_ratio": 0.23, "elastically_stable": true, "elastic_constants_GPa": {"C11": 117, "C12": 32.3, "C13": 27.2, "C22": 125, "C23": 59.4, "C33": 160, "C44": 51.5, "C55": 40.6, "C66": 41.1, "C15": -1.5, "C25": -21.5, "C35": -17.5, "C46": -4.3}, "density_g_per_cm3": 3.1, "hydrostatic_bulk_modulus_GPa": 65.0, "bulk_modulus_bounds_GPa": [65.0, 71.1], "shear_modulus_bounds_GPa": [42.6, 45.5], "universal_anisotropy_index": 0.43, "bulk_over_shear_modulus": 1.54, "young_moduli_along_x_y_z_GPa": [107, 93.0, 129], "linear_compressibilities_along_x_y_z_per_TPa": [6.28, 5.41, 3.7], "longitudinal_sound_speed_km_per_s": 6.39, "transverse_sound_speed_km_per_s": 3.77, "mean_sound_speed_km_per_s": 4.17, "debye_temperature_K": 572, "minimum_lattice_thermal_conductivity_W_per_m_K": 1.6}, "structure": {"cell": {"a": 10.845, "b": 8.169, "c": 9.292, "beta": 116.41}, "sites": [["K", "4e", 0, 0.1313, 0.25], ["Ga", "4c", 0.25, 0.25, 0], ["H", "4d", 0.25, 0.25, 0.5], ["H", "8f", -0.0055, 0.3064, 0.9235], ["B", "4e", 0, 0.5432, 0.25], ["P", "8f", 0.2356, 0.0659, 0.6862], ["O", "8f", 0.063, 0.3559, 0.8966], ["O", "8f", 0.1044, 0.4357, 0.2424], ["O", "8f", 0.1778, 0.0987, 0.1053], ["O", "8f", 0.1812, 0.2085, 0.5651], ["O", "8f", 0.1938, 0.0948, 0.82]], "relaxed_in": "r²SCAN", "starting_structure": "a measured one from the Crystallography Open Database"}, "ground_state": {"method": "r²SCAN", "program": "dft", "energy_above_hull_meV_per_atom": 0, "magnetic_order": "none"}, "run_times": {"this_property": ["r²SCAN relaxation in a fixed cell for the elastic constants, 9 runs (36 atoms, 60 k-points): from 20 s to 35 s (both of those: 6 steps) on 16 vCPUs (AMD EPYC), summing to 4.1 min."]}}